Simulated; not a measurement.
{"formula": "AgSbSe2", "space_group": "C2/c", "property": "relaxed structure and formation energy", "method": {"name": "r²SCAN+rVV10", "program": "dft", "known_error": "On compounds with a large volume per atom in our tests, it missed measured formation enthalpies by 0.06 eV per atom and volumes by 1.7% on average. Its competing phases and elements may have used one too. Put on one zero, their energies agreed within 0.13 meV per atom in nine of ten, but about one magnetic run in fifty ended in another state."}, "notes": ["A learned potential took the relaxation's first steps, and DFT finished it. No distortion of lower symmetry was looked for, except any that an order of spins or orbitals brings, so the crystal may be unstable against one.", "The values with spin–orbit coupling rest on a further run, with no atom moved. All the others leave it out.", "The hull is built from a list of measured and predicted phases of these elements, in the same method. Most of those were relaxed by a learned potential and then loosely by DFT, which in a few left the potential's cell as it was.", "In our tests the cohesive energies of 22 transition metals missed by 0.4 eV per atom on average, and a compound carries its elements' errors in proportion.", "A label such as Ag1 counts that element's sites, in the structure's order.", "The formation energy is relative to fcc Ag, rhombohedral Sb and trigonal Se.", "r²SCAN+rVV10 puts Cu's and Ag's filled d levels too high, so such a compound's gap is typically 0.6 to 1.1 eV too narrow, and can close."], "values": {"formation_energy_eV_per_atom": -0.231, "energy_above_hull_meV_per_atom": 0, "cohesive_energy_eV_per_atom": 3.07, "band_gap_eV": 0.99, "gap_is_direct": false, "least_direct_gap_eV": 1.15, "density_g_per_cm3": 6.36, "volume_Å3_per_atom": 25.3, "magnetic_order": "none", "formation_energy_with_spin_orbit_eV_per_atom": -0.225, "band_gap_with_spin_orbit_eV": 0.96, "least_direct_gap_with_spin_orbit_eV": 1.12, "dimensions_of_bonding": 3, "is_polar": false, "nearest_neighbours_Å": {"Ag–Se": 2.53, "Sb–Se": 2.64}, "neighbours": {"Ag1": "6 Se (2 at 2.53, 2 at 3.07 and 2 at 3.33 Å, the nearest two 180° apart) [AgSe₆ octahedron, uneven bonds, angles 81 to 99°]", "Ag2": "6 Se (2 at 2.66, 2 at 2.77 and 2 at 3.33 Å) [AgSe₆ octahedron, uneven bonds, angles 77 to 100°]", "Sb": "6 Se (3 at 2.64 to 2.69 and 3 at 3.28 to 3.42 Å) [SbSe₃ trigonal pyramid]", "Se1": "3 Ag (1 at 2.53, 1 at 2.66 and 1 at 3.33 Å) and 3 Sb (1 at 2.64, 1 at 3.28 and 1 at 3.42 Å)", "Se2": "3 Sb (1 at 2.67, 1 at 2.69 and 1 at 3.29 Å) and 3 Ag (1 at 2.77, 1 at 3.07 and 1 at 3.33 Å)"}, "shortest_distances_of_other_pairs_Å": {"Ag–Sb": 3.88}, "lowest_mixture_of_other_formulas": [{"formula": "Sb2Se3", "space_group": "Pnma", "share_of_atoms": 0.625, "formation_energy_eV_per_atom": -0.289, "structure_is_from": "the Materials Project"}, {"formula": "Ag2Se", "space_group": "P2_12_12_1", "share_of_atoms": 0.375, "formation_energy_eV_per_atom": -0.125, "structure_is_from": "the Materials Project"}], "energy_above_that_mixture_meV_per_atom": -3}, "measured": ["Measured on AgSbSe2 (Fm-3m): band gap 0.58 eV (298 K).", "Measured on AgSbSe2 (halite, Fm-3m): density 6.6 g/cm³.", "Measured on AgSbSe2 (Fm-3m): formation enthalpy -91 kJ/mol (298 K, EMF)."], "structure": {"cell": {"a": 13.331, "b": 4.441, "c": 13.804, "beta": 97.76}, "sites": [["Ag", "4a", 0, 0, 0], ["Ag", "4e", 0, 0.5066, 0.25], ["Sb", "8f", 0.2424, 0, 0.3728], ["Se", "8f", 0.1061, 0.38, 0.9231], ["Se", "8f", 0.1373, 0.0937, 0.1948]], "relaxed_in": "r²SCAN+rVV10", "before_relaxation": {"source": "a calculated one from the Open Quantum Materials Database", "space_group": "C2/c", "cell": {"a": 13.578, "b": 4.561, "c": 13.817, "beta": 98.42}, "sites": [["Ag", "4a", 0, 0, 0], ["Ag", "4e", 0, 0.4768, 0.25], ["Sb", "8f", 0.2433, 0.0074, 0.374], ["Se", "8f", 0.107, 0.3661, 0.9219], ["Se", "8f", 0.14, 0.1015, 0.1922]]}}, "notes_on_the_results": {"notes": ["Through its 6 Se, each Ag shares edges with 6 Ag and 6 Sb, and corners with 6 Sb. Through its 6 Se, Sb shares edges with 6 Ag and 6 Sb, and corners with 6 Ag.", "Another structure of this formula, one from the Materials Project in space group R-3m, lies 11 meV per atom above the crystal.", "No moments survive from a start with parallel spins.", "The band gap is indirect, from Γ to the zone-boundary point k = (1, 0, 0). The least direct gap lies at a point near k = (0.89, 0, −0.22). Here k is in the reciprocal axes of the conventional cell."]}, "run_times": {"relaxation_and_ground_state": ["The learned potential PET-MAD, first guess at the structure, which DFT may not use (16 atoms): 14 s on 4 vCPUs (AMD EPYC).", "r²SCAN+rVV10 single point, 2 runs (16 atoms): 13 s (25 k-points) and 32 s (24 k-points, spin-polarised) on 4 vCPUs (AMD EPYC).", "r²SCAN+rVV10 single point, 2 runs (16 atoms): 11 s (120 k-points) and 16 s (108 k-points) on 16 vCPUs (AMD EPYC).", "r²SCAN+rVV10 relaxation, 2 runs (16 atoms): 20 s (60 k-points, 7 steps) and 21 s (24 k-points, 8 steps) on 16 vCPUs (AMD EPYC).", "r²SCAN+rVV10 single point with band energies, 3 runs (16 atoms, 24 k-points): from 12 s (bands at 25 k-points) to 18 s (bands at 66 k-points) on 16 vCPUs (AMD EPYC), summing to 45 s.", "r²SCAN+rVV10+SOC single point with band energies (16 atoms, 25 k-points, bands at 13 k-points): 25 s on 16 vCPUs (AMD EPYC).", "Together these used 41 vCPU-minutes."]}}